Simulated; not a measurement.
{"formula": "Ba2Pt6AlP", "space_group": "R-3m", "property": "relaxed structure and formation energy", "method": {"name": "r²SCAN", "program": "our DFT code", "known_error": "On alloys and other crystals with few anions or none in our tests, it missed measured formation enthalpies by 0.05 eV per atom and volumes by 1.5% on average. Its competing phases and elements may have used any of our builds. Put on one zero, their energies agreed within 0.13 meV per atom in nine of ten, but about one magnetic run in fifty ended in another state."}, "notes": ["A learned potential took the relaxation's first steps, and DFT finished it. No distortion of lower symmetry was looked for, except any that an order of spins or orbitals brings, so the crystal may be unstable against one.", "The values with spin–orbit coupling rest on a further run, with no atom moved. All the others leave it out. In our tests on six compounds, our DFT code and VASP differed by 0.01 eV per atom on average in the coupling's effect on the formation energy.", "The hull is built from a list of measured and predicted phases of these elements, in the same method. Most of those were relaxed by a learned potential and then loosely by DFT, which in a few left the potential's cell as it was.", "In our tests the cohesive energies of 22 transition metals missed by 0.4 eV per atom on average, and a compound carries its elements' errors in proportion.", "The states at the Fermi level are averaged over about 0.1 eV.", "The formation energy is relative to bcc Ba, fcc Pt, fcc Al and black P (measured enthalpies usually start from red P or else from white P, which lies higher).", "Our list of phases has no other structure of this formula, so none was compared."], "values": {"formation_energy_eV_per_atom": -0.915, "energy_above_hull_meV_per_atom": 36, "cohesive_energy_eV_per_atom": 5.43, "band_gap_eV": 0.0, "states_at_fermi_level_per_eV_per_atom": 0.31, "unenhanced_sommerfeld_coefficient_mJ_per_K2_per_mol_of_atoms": 0.74, "density_g_per_cm3": 11.84, "volume_Å3_per_atom": 21.08, "magnetic_order": "none", "formation_energy_with_spin_orbit_eV_per_atom": -0.869, "band_gap_with_spin_orbit_eV": 0.0, "states_at_fermi_level_with_spin_orbit_per_eV_per_atom": 0.4, "dimensions_of_bonding": 3, "is_polar": false, "nearest_neighbours_Å": {"Pt–P": 2.37, "Pt–Al": 2.53, "Ba–Pt": 3.35}, "neighbours": {"Ba": "12 Pt (3 at 3.35, 3 at 3.51 and 6 at 3.52 Å), 1 P at 3.57 Å, 3 Al at 3.85 Å and 3 Ba at 4.05 Å", "Pt": "1 P at 2.37 Å, 1 Al at 2.53 Å, 4 Pt (2 at 2.71 and 2 at 2.79 Å) and 4 Ba (1 at 3.35, 1 at 3.51 and 2 at 3.52 Å)", "Al": "6 Pt at 2.53 Å and 6 Ba at 3.85 Å [icosahedron]", "P": "6 Pt at 2.37 Å and 2 Ba at 3.57 Å [PPt₆Ba₂ cube]"}, "lowest_mixture_of_other_formulas": [{"formula": "BaPt2P", "space_group": "I4_1/amd", "share_of_atoms": 0.4, "formation_energy_eV_per_atom": -1.05, "structure_is_from": "Alexandria"}, {"formula": "Pt2Al", "space_group": "Pmma", "share_of_atoms": 0.3, "formation_energy_eV_per_atom": -0.906, "structure_is_from": "the Materials Project"}, {"formula": "BaPt2", "space_group": "Fd-3m", "share_of_atoms": 0.3, "formation_energy_eV_per_atom": -0.863, "structure_is_from": "the Materials Project"}], "energy_above_that_mixture_meV_per_atom": 36}, "structure": {"cell": {"a": 6.545, "c": 17.048}, "sites": [["Ba", "6c", 0, 0, 0.2907], ["Pt", "18h", 0.1378, 0.8622, 0.1169], ["Al", "3a", 0, 0, 0], ["P", "3b", 0, 0, 0.5]], "relaxed_in": "r²SCAN", "before_relaxation": {"source": "a calculated one from the Alexandria database", "space_group": "R-3m", "cell": {"a": 6.597, "c": 17.168}, "sites": [["Ba", "6c", 0, 0, 0.2906], ["Pt", "18h", 0.138, 0.862, 0.1168], ["Al", "3a", 0, 0, 0], ["P", "3b", 0, 0, 0.5]]}}, "notes_on_the_results": {"notes": ["No lower state came from starting with parallel spins."]}, "run_times": {"relaxation_and_ground_state": ["The learned potential PET-MAD, first guess at the structure, which DFT may not use (10 atoms): 9 s on 4 vCPUs (AMD EPYC).", "Our DFT code, r²SCAN single point, 5 runs (10 atoms): from 8 s (50 k-points, spin-polarised) to 17 s (432 k-points) on 4 vCPUs (AMD EPYC), summing to 64 s.", "Our DFT code, r²SCAN relaxation (10 atoms, 6×6×6 k-mesh, 5 steps): 8 s on 16 vCPUs (AMD EPYC).", "Our DFT code, r²SCAN single point with band energies (10 atoms, 6×6×6 k-mesh, bands at 111 k-points): 10 s on 16 vCPUs (AMD EPYC).", "Our DFT code, r²SCAN single point with density of states (10 atoms, 108 k-points, 864-point k-mesh for the density of states): 10 s on 16 vCPUs (AMD EPYC).", "Our DFT code, r²SCAN+SOC single point with density of states (10 atoms, 108 k-points, 864-point k-mesh for the density of states): 22 s on 16 vCPUs (AMD EPYC).", "Together these used 18 vCPU-minutes."]}}